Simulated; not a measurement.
{"material": "amorphous SiO₂/largely crystalline HfO₂ with an oxide layer of 75% Ac and 25% Eu", "family": "dipole layers between amorphous silica and largely crystalline hafnia", "design": {"dopant": "Eu", "codopant": "Ac", "share": 75}, "added_cations_1e14_per_cm2": {"Ac": 5.44, "Eu": 1.81}, "method": "Learned potentials made this structure. NEP89 quenched the two films, and PET-MAD relaxed them, and then, with every mass set to 25 u, melted the middle of the stack at 5000 K, held it at 3200 K for 4.5 ps, cooled it to 1400 K in 9 ps and then to 100 K, and relaxed it. r²SCAN in VASP at 420 eV (PAW, Γ point, dipole correction) then relaxed it for up to 12 steps, towards 0.12 eV/Å. Atoms tagged 0 stayed where the potentials put them, and those tagged 2 moved as one body. A threshold shift is the vacuum step of a blank, which is the same stack with a layer of HfO₂, less this stack's. The learned potential is poor for open 4f shells, so it melted Y in place of Eu, and only the DFT relaxation tells the two apart. There Eu is trivalent, with its 4f electrons held in the core, so their levels are left out of the gap. Our DFT code has no PAW file of Eu, Gd or Yb with 4f in the core, so VASP calculated these cells. The undoped ones are our DFT code's.", "check_against_measurements": "This method missed its check: for six elements, differences between mean shifts were 0.32 V off, where 0.25 was allowed and predicting no change gives 0.44. That supports a large change's direction, and not its size. The other quantities are unchecked. No measured shift was compared for Ac. No measured shift was compared for Eu.", "limits": "There is no silicon channel, gate metal or fixed charge, and the layer was put at the interface by hand. The potentials have no explicit long-range electrostatics. PET-MAD's energies favour large dipoles more than r²SCAN's do, so it probably exaggerates differences between layers. The slab's free faces can set its gap. The melt's height is fixed by an assumed volume for each oxide, which the added thickness mostly repeats.", "note": "This is one small glass. Its step scatters from glass to glass by 0.6 to 1.2 V, depending on the layer, so only the mean of many is a prediction. A state's shares are of its weight inside VASP's PAW spheres, and another division would give other shares.", "zero_of_the_shifts": "The blank only adds HfO₂ to HfO₂, which should shift nothing, yet its vacuum step lies 0.26 ± 0.05 V from that of the stack with no layer, for an unknown cause. So the zero of these shifts is unsure by about that much, and those from the blank were mostly more negative than the measured ones.", "threshold_shift_of_all_cells_V": {"mean": -0.591, "standard_error": 0.068, "cells": 127, "mean_from_the_stack_with_no_layer": -0.326}, "r2SCAN": {"vacuum_step_hafnia_less_silica_eV": -1.677, "slab_gap_eV": 3.402, "highest_filled_state_shares": {"Si": 0.0, "O": 0.91, "Hf": 0.01, "Ac": 0.06, "Eu": 0.02}, "lowest_empty_state_shares": {"Si": 0.0, "O": 0.14, "Hf": 0.86, "Ac": 0.0, "Eu": 0.0}, "threshold_shift_V": -0.406, "largest_force_left_eV_per_angstrom": 0.217, "dopants": {"Ac": {"effective_coordination_number": 5.5, "oxygen_bond_angstrom": 2.553, "share_of_its_oxygens_on_Si": 0.54, "share_of_its_oxygens_on_Hf": 0.38}, "Eu": {"effective_coordination_number": 5.71, "oxygen_bond_angstrom": 2.323, "share_of_its_oxygens_on_Si": 0.17, "share_of_its_oxygens_on_Hf": 0.58}}, "Si_O_Si_bridges": 43, "oxygens_on_one_Si": 10, "O_O_bonds": 0}, "structure_from_the_learned_potentials": {"cell_angstrom": [10.5, 10.5, 30.0], "elements": "Si Si Si O O Si O Si O O O O O Si O Si O Si O O O Si O O Si O O O O O Si Si Si O Si Si O Si O O O O Si O Si O O O O O Si Si O O O Si Si O O O Si O O Si O O O O O O O O Hf O O O Hf O O O O O O O O O O O Hf Hf O O O O Hf O Hf Hf Hf Hf Hf O O O O Hf O Hf O Hf Hf O O O O Hf O O Hf O Hf Hf Hf O O Hf Hf O Hf Hf O O O O Hf O O O O O O O O O O Ac O O Ac Ac O Ac Ac O O O Ac O Eu O O Eu O O", "tags": "10000010011110101010001000001111110011000001101000111111111011110110100012221221221222211111122111212121121212221121112221122111221221211122122111111111111111111111", "positions_angstrom": [[3.779, 5.416, 11.85], [4.351, 6.326, 8.934], [2.448, 8.462, 8.086], [2.838, 4.144, 6.245], [7.627, 9.33, 5.388], [5.653, 1.527, 7.835], [5.298, 0.505, 9.065], [7.677, 0.293, 6.082], [6.146, 0.677, 6.516], [9.445, 3.229, 11.717], [7.242, 10.033, 14.405], [3.916, 6.173, 10.447], [5.197, 4.767, 12.369], [7.079, 5.138, 6.188], [8.558, 0.664, 12.357], [1.261, 4.443, 6.495], [9.461, 4.924, 9.631], [0.442, 7.311, 6.436], [4.175, 8.835, 10.816], [1.574, 8.473, 6.702], [0.241, 3.421, 5.694], [9.214, 2.897, 6.01], [8.949, 5.972, 12.063], [8.537, 1.519, 5.351], [8.112, 7.9, 6.018], [5.745, 7.101, 8.776], [7.882, 7.853, 7.639], [10.353, 6.924, 7.887], [7.252, 4.377, 10.882], [9.45, 8.002, 17.167], [1.009, 7.804, 10.63], [9.591, 1.568, 11.407], [8.688, 7.468, 11.381], [10.025, 8.261, 11.064], [7.291, 6.694, 8.628], [4.309, 4.074, 6.924], [7.81, 8.427, 12.376], [7.47, 10.054, 12.829], [3.362, 9.729, 8.433], [4.557, 2.524, 7.236], [8.149, 4.062, 5.626], [8.451, 0.153, 7.5], [8.473, 1.536, 8.368], [0.562, 1.26, 11.886], [4.121, 10.178, 9.816], [7.405, 5.312, 7.78], [1.434, 8.629, 9.344], [3.285, 7.091, 8.0], [7.002, 2.208, 8.438], [9.685, 7.836, 5.583], [3.488, 8.362, 12.265], [6.407, 3.688, 12.093], [7.874, 7.047, 10.076], [3.923, 6.801, 12.819], [6.166, 1.825, 16.183], [9.951, 6.917, 15.967], [4.968, 1.074, 12.091], [9.096, 1.319, 9.865], [4.347, 1.408, 13.524], [4.376, 4.826, 8.358], [8.843, 4.59, 11.083], [2.621, 4.384, 11.929], [5.789, 2.344, 11.513], [0.22, 5.631, 8.896], [0.984, 4.418, 8.115], [3.741, 0.761, 11.016], [0.402, 5.67, 16.382], [9.368, 2.627, 7.608], [0.419, 7.93, 15.111], [7.318, 6.586, 5.453], [1.026, 5.926, 5.858], [5.529, 4.662, 5.998], [1.343, 10.139, 20.595], [3.743, 6.433, 22.826], [6.231, 1.187, 24.585], [3.744, 9.933, 22.828], [6.04, 2.909, 20.452], [6.273, 6.434, 22.628], [1.026, 6.429, 22.65], [4.969, 4.742, 20.911], [6.23, 4.685, 24.583], [3.431, 1.18, 24.646], [5.1, 1.176, 20.995], [8.67, 8.181, 24.649], [0.985, 4.68, 24.606], [6.23, 8.19, 24.578], [9.0, 2.926, 22.834], [2.596, 6.555, 19.163], [6.192, 10.073, 20.331], [3.882, 8.204, 18.704], [5.461, 8.172, 20.892], [2.343, 4.608, 20.858], [5.333, 9.641, 18.603], [6.272, 9.94, 22.624], [2.282, 6.43, 24.229], [0.159, 9.952, 18.847], [1.184, 6.267, 20.59], [9.048, 4.715, 19.25], [10.118, 1.178, 23.129], [9.114, 0.979, 19.162], [7.523, 9.932, 24.213], [5.181, 6.421, 18.779], [1.027, 9.932, 22.648], [8.969, 0.87, 17.193], [9.959, 2.885, 19.061], [2.282, 2.929, 24.229], [2.793, 8.938, 20.145], [10.115, 4.678, 23.131], [7.45, 4.466, 20.426], [7.523, 6.431, 24.216], [2.282, 9.931, 24.23], [9.0, 9.929, 22.832], [0.054, 8.152, 20.921], [10.247, 1.142, 20.964], [6.275, 2.93, 22.626], [1.141, 2.917, 20.454], [6.024, 4.673, 15.774], [8.121, 9.6, 19.782], [7.523, 2.928, 24.215], [3.43, 8.18, 24.645], [4.862, 4.683, 23.11], [3.548, 4.753, 19.151], [6.283, 6.317, 20.518], [1.027, 2.925, 22.647], [3.746, 2.932, 22.83], [9.42, 8.156, 19.174], [4.817, 3.236, 16.633], [2.04, 3.458, 18.694], [4.86, 8.184, 23.107], [4.863, 1.183, 23.109], [10.313, 4.676, 21.009], [0.986, 8.182, 24.606], [8.669, 4.678, 24.647], [3.501, 4.879, 17.078], [10.116, 8.181, 23.131], [10.347, 6.29, 19.079], [8.17, 4.468, 17.506], [7.828, 6.788, 19.274], [0.987, 1.182, 24.606], [8.673, 1.177, 24.648], [7.251, 3.735, 13.449], [9.0, 6.43, 22.837], [3.429, 4.682, 24.644], [8.495, 6.426, 15.376], [6.045, 10.347, 12.092], [2.101, 2.5, 13.265], [2.296, 1.311, 20.454], [1.922, 8.085, 11.919], [2.722, 6.661, 15.363], [6.605, 6.397, 13.88], [5.609, 7.484, 15.69], [5.016, 10.216, 15.509], [8.175, 2.862, 15.605], [0.349, 2.012, 15.377], [3.692, 9.158, 13.628], [5.075, 3.317, 18.683], [0.262, 10.219, 16.205], [1.033, 6.25, 10.162], [6.801, 6.263, 17.128], [3.292, 2.093, 16.141], [7.294, 1.515, 19.763], [1.52, 3.603, 16.521], [2.274, 4.438, 14.682], [3.084, 8.643, 16.971]]}, "structure_after_r2SCAN": {"cell_angstrom": [10.5, 10.5, 30.0], "elements": "Si Si Si O O Si O Si O O O O O Si O Si O Si O O O Si O O Si O O O O O Si Si Si O Si Si O Si O O O O Si O Si O O O O O Si Si O O O Si Si O O O Si O O Si O O O O O O O O Hf O O O Hf O O O O O O O O O O O Hf Hf O O O O Hf O Hf Hf Hf Hf Hf O O O O Hf O Hf O Hf Hf O O O O Hf O O Hf O Hf Hf Hf O O Hf Hf O Hf Hf O O O O Hf O O O O O O O O O O Ac O O Ac Ac O Ac Ac O O O Ac O Eu O O Eu O O", "tags": "10000010011110101010001000001111110011000001101000111111111011110110100012221221221222211111122111212121121212221121112221122111221221211122122111111111111111111111", "positions_angstrom": [[3.659, 5.418, 11.788], [4.351, 6.326, 8.934], [2.448, 8.462, 8.086], [2.838, 4.144, 6.245], [7.627, 9.33, 5.388], [5.653, 1.527, 7.835], [5.31, 0.49, 9.052], [7.677, 0.293, 6.082], [6.146, 0.677, 6.516], [9.402, 3.225, 11.696], [7.358, 10.194, 14.475], [3.819, 6.21, 10.409], [5.101, 4.786, 12.21], [7.079, 5.138, 6.188], [8.465, 0.667, 12.253], [1.261, 4.443, 6.495], [9.438, 4.934, 9.623], [0.442, 7.311, 6.436], [4.165, 8.826, 10.803], [1.574, 8.473, 6.702], [0.241, 3.421, 5.694], [9.214, 2.897, 6.01], [8.892, 5.968, 12.053], [8.537, 1.519, 5.351], [8.112, 7.9, 6.018], [5.745, 7.101, 8.776], [7.882, 7.853, 7.639], [10.353, 6.924, 7.887], [7.213, 4.354, 10.805], [8.945, 8.185, 17.148], [0.94, 7.838, 10.605], [9.557, 1.564, 11.39], [8.631, 7.478, 11.409], [9.954, 8.275, 11.041], [7.291, 6.694, 8.628], [4.309, 4.074, 6.924], [7.746, 8.452, 12.398], [7.437, 10.087, 12.875], [3.362, 9.729, 8.433], [4.557, 2.524, 7.236], [8.149, 4.062, 5.626], [8.451, 0.153, 7.5], [8.473, 1.536, 8.368], [0.509, 1.218, 11.893], [4.123, 10.178, 9.812], [7.405, 5.312, 7.78], [1.406, 8.643, 9.32], [3.285, 7.091, 8.0], [7.002, 2.208, 8.438], [9.685, 7.836, 5.583], [3.416, 8.374, 12.225], [6.322, 3.716, 12.012], [7.834, 7.055, 10.087], [3.796, 6.795, 12.771], [5.714, 2.012, 16.26], [9.549, 7.154, 15.936], [4.874, 1.091, 12.129], [9.11, 1.324, 9.837], [4.204, 1.475, 13.522], [4.376, 4.826, 8.358], [8.796, 4.589, 11.071], [2.519, 4.37, 11.854], [5.762, 2.31, 11.524], [0.207, 5.627, 8.905], [0.984, 4.418, 8.115], [3.72, 0.753, 10.991], [0.084, 6.01, 16.416], [9.368, 2.627, 7.608], [-0.053, 8.193, 15.042], [7.318, 6.586, 5.453], [1.026, 5.926, 5.858], [5.529, 4.662, 5.998], [0.857, 10.373, 20.543], [3.285, 6.67, 22.779], [5.772, 1.424, 24.538], [3.285, 10.17, 22.78], [5.551, 3.135, 20.392], [5.814, 6.67, 22.581], [0.567, 6.666, 22.602], [4.488, 4.973, 20.887], [5.771, 4.922, 24.535], [2.972, 1.416, 24.599], [4.634, 1.404, 20.972], [8.212, 8.418, 24.601], [0.526, 4.917, 24.558], [5.772, 8.427, 24.531], [8.541, 3.163, 22.787], [2.189, 6.816, 19.203], [5.741, 10.307, 20.292], [3.461, 8.43, 18.663], [4.969, 8.403, 20.883], [1.864, 4.843, 20.807], [4.956, 9.814, 18.572], [5.814, 10.177, 22.577], [1.824, 6.667, 24.182], [-0.337, 10.171, 18.828], [0.734, 6.504, 20.555], [8.587, 4.954, 19.267], [9.659, 1.415, 23.081], [8.635, 1.203, 19.183], [7.065, 10.168, 24.166], [4.747, 6.654, 18.755], [0.568, 10.168, 22.601], [8.462, 1.134, 17.25], [9.487, 3.117, 19.11], [1.823, 3.166, 24.181], [2.33, 9.266, 20.013], [9.656, 4.915, 23.084], [6.943, 4.686, 20.374], [7.064, 6.668, 24.168], [1.823, 10.167, 24.182], [8.541, 10.166, 22.785], [-0.398, 8.39, 20.899], [9.778, 1.36, 20.965], [5.816, 3.166, 22.579], [0.682, 3.162, 20.413], [5.627, 4.848, 15.716], [7.667, 9.824, 19.793], [7.064, 3.164, 24.168], [2.972, 8.417, 24.598], [4.403, 4.92, 23.062], [3.088, 4.993, 19.083], [5.802, 6.542, 20.476], [0.569, 3.162, 22.599], [3.287, 3.169, 22.783], [8.965, 8.388, 19.15], [4.394, 3.457, 16.565], [1.591, 3.693, 18.666], [4.402, 8.421, 23.06], [4.404, 1.42, 23.061], [9.851, 4.928, 21.002], [0.528, 8.419, 24.559], [8.21, 4.914, 24.599], [3.083, 5.127, 17.048], [9.657, 8.418, 23.084], [9.902, 6.531, 19.067], [7.82, 4.701, 17.511], [7.401, 7.023, 19.339], [0.528, 1.419, 24.558], [8.214, 1.414, 24.6], [7.107, 3.862, 13.397], [8.542, 6.667, 22.789], [2.971, 4.919, 24.596], [8.168, 6.546, 15.326], [5.937, 10.342, 12.257], [1.895, 2.618, 13.341], [1.794, 1.551, 20.403], [1.846, 8.135, 11.893], [2.284, 6.931, 15.228], [6.35, 6.457, 13.79], [5.421, 7.763, 15.577], [4.897, 10.268, 15.457], [7.795, 3.039, 15.638], [-0.166, 2.246, 15.351], [3.585, 9.171, 13.584], [4.596, 3.54, 18.651], [-0.348, 10.443, 16.099], [1.0, 6.272, 10.166], [6.43, 6.505, 17.077], [2.842, 2.47, 15.914], [6.813, 1.733, 19.767], [1.023, 3.881, 16.457], [1.79, 4.739, 14.573], [2.763, 8.836, 16.906]]}, "run_times": ["melt and quench of 2 cells with the learned potential PET-MAD, 64 runs (164 atoms): 3,180 to 7,196 s each on 4 vCPUs (AMD EPYC).", "r²SCAN relaxation in VASP, 128 runs (164 atoms): 1,221 to 12,076 s each on 16 vCPUs (AMD EPYC, Intel Xeon).", "HSE06 single point in VASP, 4 runs (164 atoms): 1,514 to 2,201 s each on 16 vCPUs (AMD EPYC)."]}